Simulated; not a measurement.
{"material": "amorphous Zr₀.₆Si₀.₄O₁.₇₁N₀.₁₉ on GaN", "family": "amorphous insulators on GaN and silicon carbide", "design": {"channel": "GaN", "host": "Zr", "guest": "Si", "share": 0.4, "nitrogen": 0.1}, "what": "one periodic stack of amorphous Zr₀.₆Si₀.₄O₁.₇₁N₀.₁₉ and GaN(0001), with two interfaces", "formula": "Ga120Zr24H18N128O77Si16", "method": "Quenched from the melt with the learned potential PET-MAD, and partly relaxed in r²SCAN with the channel's inner planes held. The barriers use this stack's line-up, HSE06 edges for the channel, and dielectric-dependent PBE0 edges for the vibrating glass. The channel is two mirrored halves, whose backs are capped with hydrogen and face each other across a gap.", "check_against_measurements": {"summary": "Barriers for holes were compared with 18 photoemission values from three groups, mostly of simple oxides on GaN. A change of insulator within one group's values was 0.63 eV off, against 1.03 eV for predicting no change, but among the metal oxides alone it was hardly better than predicting no change. Barriers for electrons failed the same check (1.6 eV off, no better than no change), and oxynitrides, the interface's own dipole and the other properties are unchecked.", "properties": {"barrier for holes": {"bar": "missed, with an error in a change of 0.63 eV, where 0.5 was allowed and predicting no change gives 1.03", "least_change_taken_as_resolved": "0.65 eV"}}, "failed": {"barrier for electrons": "an error in a change of 1.63 eV, against a bar of 0.50 and 1.60 for predicting no change"}}, "known_limit": "Against 12 measured cases on GaN and SiC, ten of this method's conduction edges were within about 0.8 eV, as often high as low. MgO's was about 3 eV too low, and that of an oxide of Al and Ti 1.5 eV too high. So a change in the barrier for electrons between insulators was no better than predicting none.", "caveats": ["By our own rule, a cell is partly crystallised if its cations' strongest Bragg peak is over half a perfect crystal's. Glassy ones have 0.15 to 0.4 of it, and some lie between.", "The hybrid's gaps of these glasses can miss those of real films by about 2 eV either way. Silica's is 9.9 eV against a measured 8.9 (Afanas'ev and Stesmans, 2000), and MgO's barriers on GaN are 2.3 eV for holes and 0.1 for electrons, against a measured 1.2 and 2.8 (Supardan and colleagues, 2019)."], "against_photoemission": "This very pair wasn't compared. In the check's ZrO₂ on GaN, the insulator's conduction edge over the channel's valence edge is 0.32 eV below one group's measured value, and the barrier for holes is 0.75 eV above one group's measured value. Nitrogen moves the valence edge, and this design may miss by another amount.", "quench_ps": 13.8, "partly_crystallised": false, "strongest_bragg_peak_of_the_cations": 0.246, "barriers_ev": {"electrons": 2.291, "holes": 0.597}, "r2scan_gap_at_one_k_point_ev": 1.727, "largest_force_left_ev_angstrom": 0.099, "structure_from_learned_potential": {"lattice_angstrom": [[9.567, 5.524, 0.0], [-9.567, 5.524, 0.0], [0.0, 0.0, 46.499]], "sites_fractional": [["Ga", 0.0018, 0.5137, 0.6031], ["Ga", 0.1714, 0.8445, 0.6032], ["Ga", 0.0022, 0.0082, 0.602], ["Ga", 0.1758, 0.3403, 0.6023], ["Ga", 0.3371, 0.6736, 0.6062], ["Ga", 0.3383, 0.1758, 0.6002], ["Ga", 0.506, 0.5112, 0.605], ["Ga", 0.6679, 0.8388, 0.6033], ["Ga", 0.4994, 0.0044, 0.6032], ["Ga", 0.6682, 0.345, 0.6045], ["Ga", 0.8414, 0.68, 0.6024], ["Ga", 0.8376, 0.1704, 0.5975], ["N", 0.1717, 0.6757, 0.5903], ["N", 0.3378, 0.0072, 0.5882], ["N", 0.1705, 0.1742, 0.5882], ["N", 0.3397, 0.5107, 0.5897], ["N", 0.5009, 0.8392, 0.5901], ["N", 0.5043, 0.3447, 0.5891], ["N", 0.6717, 0.6742, 0.5896], ["N", 0.8307, 0.0027, 0.5877], ["N", 0.6696, 0.1741, 0.5914], ["N", 0.8361, 0.5088, 0.5895], ["N", 0.0073, 0.8449, 0.5885], ["N", 0.0041, 0.3422, 0.5913], ["Ga", 0.1687, 0.6686, 0.5481], ["Ga", 0.3333, 0.0001, 0.5469], ["Ga", 0.1671, 0.1674, 0.5468], ["Ga", 0.3356, 0.5026, 0.5479], ["Ga", 0.4996, 0.8333, 0.5481], ["Ga", 0.5009, 0.3358, 0.5475], ["Ga", 0.6668, 0.667, 0.5478], ["Ga", 0.8324, 0.9984, 0.5463], ["Ga", 0.6652, 0.1674, 0.5475], ["Ga", 0.8335, 0.5012, 0.5476], ["Ga", 0.0013, 0.8346, 0.5471], ["Ga", 0.0022, 0.3359, 0.5472], ["N", 0.0, 0.5, 0.5338], ["N", 0.1667, 0.8333, 0.5338], ["N", 0.0, 0.0, 0.5338], ["N", 0.1667, 0.3333, 0.5338], ["N", 0.3333, 0.6667, 0.5338], ["N", 0.3333, 0.1667, 0.5338], ["N", 0.5, 0.5, 0.5338], ["N", 0.6667, 0.8333, 0.5338], ["N", 0.5, 0.0, 0.5338], ["N", 0.6667, 0.3333, 0.5338], ["N", 0.8333, 0.6667, 0.5338], ["N", 0.8333, 0.1667, 0.5338], ["Ga", 0.0, 0.5, 0.4917], ["Ga", 0.1667, 0.8333, 0.4917], ["Ga", 0.0, 0.0, 0.4917], ["Ga", 0.1667, 0.3333, 0.4917], ["Ga", 0.3333, 0.6667, 0.4917], ["Ga", 0.3333, 0.1667, 0.4917], ["Ga", 0.5, 0.5, 0.4917], ["Ga", 0.6667, 0.8333, 0.4917], ["Ga", 0.5, 0.0, 0.4917], ["Ga", 0.6667, 0.3333, 0.4917], ["Ga", 0.8333, 0.6667, 0.4917], ["Ga", 0.8333, 0.1667, 0.4917], ["N", 0.1667, 0.6667, 0.4779], ["N", 0.3333, 1.0, 0.4779], ["N", 0.1667, 0.1667, 0.4779], ["N", 0.3333, 0.5, 0.4779], ["N", 0.5, 0.8333, 0.4779], ["N", 0.5, 0.3333, 0.4779], ["N", 0.6667, 0.6667, 0.4779], ["N", 0.8333, 1.0, 0.4779], ["N", 0.6667, 0.1667, 0.4779], ["N", 0.8333, 0.5, 0.4779], ["N", 0.0, 0.8333, 0.4779], ["N", 1.0, 0.3333, 0.4779], ["Ga", 0.1667, 0.6667, 0.4358], ["Ga", 0.3333, 1.0, 0.4358], ["Ga", 0.1667, 0.1667, 0.4358], ["Ga", 0.3333, 0.5, 0.4358], ["Ga", 0.5, 0.8333, 0.4358], ["Ga", 0.5, 0.3333, 0.4358], ["Ga", 0.6667, 0.6667, 0.4358], ["Ga", 0.8333, 1.0, 0.4358], ["Ga", 0.6667, 0.1667, 0.4358], ["Ga", 0.8333, 0.5, 0.4358], ["Ga", 0.0, 0.8333, 0.4358], ["Ga", 1.0, 0.3333, 0.4358], ["N", 0.0, 0.5, 0.4221], ["N", 0.1667, 0.8333, 0.4221], ["N", 0.0, 0.0, 0.4221], ["N", 0.1667, 0.3333, 0.4221], ["N", 0.3333, 0.6667, 0.4221], ["N", 0.3333, 0.1667, 0.4221], ["N", 0.5, 0.5, 0.4221], ["N", 0.6667, 0.8333, 0.4221], ["N", 0.5, 0.0, 0.4221], ["N", 0.6667, 0.3333, 0.4221], ["N", 0.8333, 0.6667, 0.4221], ["N", 0.8333, 0.1667, 0.4221], ["Ga", 0.0, 0.5, 0.38], ["Ga", 0.1667, 0.8333, 0.38], ["Ga", 0.0, 0.0, 0.38], ["Ga", 0.1667, 0.3333, 0.38], ["Ga", 0.3333, 0.6667, 0.38], ["Ga", 0.3333, 0.1667, 0.38], ["Ga", 0.5, 0.5, 0.38], ["Ga", 0.6667, 0.8333, 0.38], ["Ga", 0.5, 0.0, 0.38], ["Ga", 0.6667, 0.3333, 0.38], ["Ga", 0.8333, 0.6667, 0.38], ["Ga", 0.8333, 0.1667, 0.38], ["N", 0.1667, 0.6667, 0.3662], ["N", 0.3333, 1.0, 0.3662], ["N", 0.1667, 0.1667, 0.3662], ["N", 0.3333, 0.5, 0.3662], ["N", 0.5, 0.8333, 0.3662], ["N", 0.5, 0.3333, 0.3662], ["N", 0.6667, 0.6667, 0.3662], ["N", 0.8333, 1.0, 0.3662], ["N", 0.6667, 0.1667, 0.3662], ["N", 0.8333, 0.5, 0.3662], ["N", 0.0, 0.8333, 0.3662], ["N", 1.0, 0.3333, 0.3662], ["H", 0.3333, 1.0, 0.3443], ["H", 0.1667, 0.1667, 0.3443], ["H", 0.3333, 0.5, 0.3443], ["H", 0.5, 0.8333, 0.3443], ["H", 0.6667, 0.6667, 0.3443], ["H", 0.6667, 0.1667, 0.3443], ["H", 0.8333, 0.5, 0.3443], ["H", 0.0, 0.8333, 0.3443], ["H", 1.0, 0.3333, 0.3443], ["Ga", 0.9949, 0.4972, 0.007], ["Ga", 0.1627, 0.8329, 0.0005], ["Ga", 0.992, 0.9902, 0.0005], ["Ga", 0.1596, 0.3275, 0.9996], ["Ga", 0.3276, 0.6627, 0.0004], ["Ga", 0.3263, 0.1599, 0.0034], ["Ga", 0.5033, 0.4988, 0.9948], ["Ga", 0.6566, 0.8242, 0.999], ["Ga", 0.4904, 0.994, 0.9981], ["Ga", 0.6575, 0.3309, 0.9995], ["Ga", 0.8264, 0.6588, 0.9976], ["Ga", 0.8211, 0.1565, 0.0009], ["N", 0.1616, 0.6641, 0.014], ["N", 0.3305, 0.9958, 0.0153], ["N", 0.158, 0.1604, 0.0142], ["N", 0.3291, 0.494, 0.0129], ["N", 0.4943, 0.8324, 0.0138], ["N", 0.4923, 0.3303, 0.0136], ["N", 0.6634, 0.6618, 0.0131], ["N", 0.8252, 0.9929, 0.0132], ["N", 0.6583, 0.163, 0.0134], ["N", 0.8266, 0.4935, 0.0136], ["N", 0.9935, 0.8259, 0.015], ["N", 0.9916, 0.3267, 0.0131], ["Ga", 0.1682, 0.6685, 0.0566], ["Ga", 0.3339, 0.9993, 0.0564], ["Ga", 0.1652, 0.1654, 0.056], ["Ga", 0.3342, 0.4992, 0.0548], ["Ga", 0.5001, 0.8343, 0.0554], ["Ga", 0.4994, 0.3345, 0.0555], ["Ga", 0.6661, 0.6655, 0.0548], ["Ga", 0.832, 0.9979, 0.0555], ["Ga", 0.6645, 0.1658, 0.0554], ["Ga", 0.8307, 0.5, 0.0563], ["Ga", 0.9991, 0.8322, 0.0558], ["Ga", 0.9994, 0.331, 0.0564], ["N", 0.0, 0.5, 0.0696], ["N", 0.1667, 0.8333, 0.0696], ["N", 0.0, 0.0, 0.0696], ["N", 0.1667, 0.3333, 0.0696], ["N", 0.3333, 0.6667, 0.0696], ["N", 0.3333, 0.1667, 0.0696], ["N", 0.5, 0.5, 0.0696], ["N", 0.6667, 0.8333, 0.0696], ["N", 0.5, 0.0, 0.0696], ["N", 0.6667, 0.3333, 0.0696], ["N", 0.8333, 0.6667, 0.0696], ["N", 0.8333, 0.1667, 0.0696], ["Ga", 0.0, 0.5, 0.1117], ["Ga", 0.1667, 0.8333, 0.1117], ["Ga", 0.0, 0.0, 0.1117], ["Ga", 0.1667, 0.3333, 0.1117], ["Ga", 0.3333, 0.6667, 0.1117], ["Ga", 0.3333, 0.1667, 0.1117], ["Ga", 0.5, 0.5, 0.1117], ["Ga", 0.6667, 0.8333, 0.1117], ["Ga", 0.5, 0.0, 0.1117], ["Ga", 0.6667, 0.3333, 0.1117], ["Ga", 0.8333, 0.6667, 0.1117], ["Ga", 0.8333, 0.1667, 0.1117], ["N", 0.1667, 0.6667, 0.1255], ["N", 0.3333, 1.0, 0.1255], ["N", 0.1667, 0.1667, 0.1255], ["N", 0.3333, 0.5, 0.1255], ["N", 0.5, 0.8333, 0.1255], ["N", 0.5, 0.3333, 0.1255], ["N", 0.6667, 0.6667, 0.1255], ["N", 0.8333, 1.0, 0.1255], ["N", 0.6667, 0.1667, 0.1255], ["N", 0.8333, 0.5, 0.1255], ["N", 0.0, 0.8333, 0.1255], ["N", 1.0, 0.3333, 0.1255], ["Ga", 0.1667, 0.6667, 0.1676], ["Ga", 0.3333, 1.0, 0.1676], ["Ga", 0.1667, 0.1667, 0.1676], ["Ga", 0.3333, 0.5, 0.1676], ["Ga", 0.5, 0.8333, 0.1676], ["Ga", 0.5, 0.3333, 0.1676], ["Ga", 0.6667, 0.6667, 0.1676], ["Ga", 0.8333, 1.0, 0.1676], ["Ga", 0.6667, 0.1667, 0.1676], ["Ga", 0.8333, 0.5, 0.1676], ["Ga", 0.0, 0.8333, 0.1676], ["Ga", 1.0, 0.3333, 0.1676], ["N", 0.0, 0.5, 0.1813], ["N", 0.1667, 0.8333, 0.1813], ["N", 0.0, 0.0, 0.1813], ["N", 0.1667, 0.3333, 0.1813], ["N", 0.3333, 0.6667, 0.1813], ["N", 0.3333, 0.1667, 0.1813], ["N", 0.5, 0.5, 0.1813], ["N", 0.6667, 0.8333, 0.1813], ["N", 0.5, 0.0, 0.1813], ["N", 0.6667, 0.3333, 0.1813], ["N", 0.8333, 0.6667, 0.1813], ["N", 0.8333, 0.1667, 0.1813], ["Ga", 0.0, 0.5, 0.2234], ["Ga", 0.1667, 0.8333, 0.2234], ["Ga", 0.0, 0.0, 0.2234], ["Ga", 0.1667, 0.3333, 0.2234], ["Ga", 0.3333, 0.6667, 0.2234], ["Ga", 0.3333, 0.1667, 0.2234], ["Ga", 0.5, 0.5, 0.2234], ["Ga", 0.6667, 0.8333, 0.2234], ["Ga", 0.5, 0.0, 0.2234], ["Ga", 0.6667, 0.3333, 0.2234], ["Ga", 0.8333, 0.6667, 0.2234], ["Ga", 0.8333, 0.1667, 0.2234], ["N", 0.1667, 0.6667, 0.2372], ["N", 0.3333, 1.0, 0.2372], ["N", 0.1667, 0.1667, 0.2372], ["N", 0.3333, 0.5, 0.2372], ["N", 0.5, 0.8333, 0.2372], ["N", 0.5, 0.3333, 0.2372], ["N", 0.6667, 0.6667, 0.2372], ["N", 0.8333, 1.0, 0.2372], ["N", 0.6667, 0.1667, 0.2372], ["N", 0.8333, 0.5, 0.2372], ["N", 0.0, 0.8333, 0.2372], ["N", 1.0, 0.3333, 0.2372], ["H", 0.3333, 1.0, 0.2591], ["H", 0.1667, 0.1667, 0.2591], ["H", 0.3333, 0.5, 0.2591], ["H", 0.5, 0.8333, 0.2591], ["H", 0.6667, 0.6667, 0.2591], ["H", 0.6667, 0.1667, 0.2591], ["H", 0.8333, 0.5, 0.2591], ["H", 0.0, 0.8333, 0.2591], ["H", 1.0, 0.3333, 0.2591], ["O", 0.7095, 0.0307, 0.6947], ["N", 0.1775, 0.8785, 0.9613], ["O", 0.2255, 0.0824, 0.7351], ["N", 0.9401, 0.2691, 0.6786], ["Zr", 0.0001, 0.9049, 0.8336], ["O", 0.3932, 0.3002, 0.8412], ["Zr", 0.3863, 0.6203, 0.8231], ["Si", 0.332, 0.0226, 0.6538], ["O", 0.1805, 0.8455, 0.7585], ["O", 0.6233, 0.9957, 0.8145], ["O", 0.7983, 0.9544, 0.9025], ["O", 0.5182, 0.3657, 0.6888], ["O", 0.9027, 0.6831, 0.9614], ["O", 0.3294, 0.4433, 0.8036], ["Zr", 0.9882, 0.1011, 0.6775], ["O", 0.9569, 0.5662, 0.8697], ["Zr", 0.1078, 0.4526, 0.6653], ["Zr", 0.5511, 0.2862, 0.8257], ["O", 0.5179, 0.529, 0.6449], ["O", 0.3943, 0.8592, 0.7017], ["O", 0.296, 0.3732, 0.9009], ["O", 0.435, 0.9042, 0.7637], ["O", 0.5267, 0.1384, 0.7385], ["Si", 0.6464, 0.4068, 0.9395], ["Zr", 0.2805, 0.2901, 0.9391], ["O", 0.6502, 0.4021, 0.8643], ["O", 0.9975, 0.3127, 0.9028], ["Zr", 0.618, 0.101, 0.7702], ["Si", 0.0301, 0.7844, 0.7419], ["Zr", 0.7184, 0.8756, 0.8048], ["O", 0.3411, 0.0526, 0.6868], ["O", 0.0675, 0.7944, 0.708], ["O", 0.2051, 0.3693, 0.6414], ["Zr", 0.3516, 0.3569, 0.6721], ["O", 0.3484, 0.1671, 0.6394], ["O", 0.3333, 0.1603, 0.9625], ["Zr", 0.7006, 0.6968, 0.6678], ["O", 0.3265, 0.6726, 0.9614], ["O", 0.9785, 0.0578, 0.6371], ["Si", 0.3908, 0.7414, 0.7691], ["Zr", 0.1641, 0.4106, 0.876], ["O", 0.2873, 0.0378, 0.9139], ["N", 0.7118, 0.1634, 0.9111], ["O", 0.7316, 0.9773, 0.7635], ["O", 0.6067, 0.7702, 0.9617], ["O", 0.9664, 0.8897, 0.7484], ["O", 0.376, 0.9157, 0.8362], ["O", 0.9569, 0.4922, 0.815], ["Si", 0.1288, 0.9973, 0.9011], ["O", 0.1222, 0.2833, 0.9607], ["O", 0.5024, 0.3463, 0.9205], ["O", 0.593, 0.7481, 0.6978], ["O", 0.4171, 0.4977, 0.9559], ["Zr", 0.9653, 0.2387, 0.759], ["O", 0.1203, 0.5778, 0.6991], ["Si", 0.0125, 0.8376, 0.95], ["O", 0.3884, 0.5372, 0.8619], ["Zr", 0.2665, 0.9065, 0.8018], ["Zr", 0.6248, 0.7952, 0.8847], ["N", 0.0081, 0.835, 0.9132], ["O", 0.0136, 0.5458, 0.6433], ["O", 0.1899, 0.0382, 0.8094], ["Zr", 0.771, 0.312, 0.8818], ["O", 0.3329, 0.6528, 0.74], ["O", 0.8022, 0.2215, 0.7343], ["O", 0.1285, 0.2638, 0.8508], ["Zr", 0.4905, 0.8325, 0.6712], ["O", 0.5149, 0.7232, 0.7836], ["O", 0.6024, 0.1636, 0.852], ["O", 0.6983, 0.2736, 0.6892], ["O", 0.7736, 0.4617, 0.916], ["N", 0.4797, 0.0184, 0.9559], ["N", 0.9655, 0.0983, 0.7255], ["O", 0.4691, 0.6987, 0.9134], ["O", 0.6789, 0.4442, 0.8011], ["O", 0.1012, 0.1191, 0.9158], ["O", 0.8748, 0.7317, 0.6407], ["O", 0.8612, 0.8797, 0.6883], ["O", 0.8839, 0.288, 0.8491], ["Si", 0.0785, 0.0617, 0.7442], ["O", 0.6447, 0.4888, 0.968], ["Si", 0.5411, 0.9983, 0.844], ["O", 0.0455, 0.3124, 0.8021], ["O", 0.0995, 0.1606, 0.7722], ["Si", 0.3243, 0.0137, 0.9473], ["Si", 0.9191, 0.3258, 0.816], ["O", 0.1868, 0.1873, 0.6837], ["Zr", 0.856, 0.6579, 0.8925], ["N", 0.0685, 0.7513, 0.8218], ["Si", 0.2108, 0.5344, 0.7208], ["Zr", 0.9842, 0.6816, 0.6721], ["Zr", 0.1988, 0.2447, 0.8134], ["Si", 0.0553, 0.6114, 0.8405], ["O", 0.8259, 0.7641, 0.8004], ["O", 0.4784, 0.1263, 0.7967], ["O", 0.2749, 0.4741, 0.6955], ["O", 0.2808, 0.6979, 0.7957], ["Zr", 0.906, 0.1265, 0.9238], ["O", 0.1265, 0.004, 0.867], ["O", 0.181, 0.5763, 0.8478], ["O", 0.3364, 0.6817, 0.6461], ["O", 0.185, 0.8806, 0.6432], ["O", 0.7765, 0.1198, 0.961], ["O", 0.462, 0.9919, 0.6432], ["Zr", 0.3439, 0.9885, 0.7261], ["Si", 0.4559, 0.6645, 0.9473], ["Zr", 0.8621, 0.6098, 0.7954], ["O", 0.8549, 0.7616, 0.8593], ["O", 0.9066, 0.0126, 0.8207], ["Zr", 0.4868, 0.4329, 0.8796], ["O", 0.1048, 0.4124, 0.7419], ["N", 0.7871, 0.5646, 0.6847], ["Zr", 0.762, 0.9163, 0.7223], ["O", 0.654, 0.8296, 0.6426], ["O", 0.807, 0.2535, 0.7898], ["O", 0.5616, 0.9227, 0.871], ["O", 0.6681, 0.3716, 0.6421], ["O", 0.5964, 0.7493, 0.8378], ["Si", 0.6467, 0.1338, 0.9444], ["O", 0.9184, 0.6338, 0.7547], ["Si", 0.7904, 0.2067, 0.6992], ["O", 0.9684, 0.9533, 0.9615], ["O", 0.6479, 0.616, 0.8941], ["O", 0.6662, 0.2861, 0.9581], ["Si", 0.6693, 0.3933, 0.6766]]}, "structure_after_r2scan": {"lattice_angstrom": [[9.567, 5.524, 0.0], [-9.567, 5.524, 0.0], [0.0, 0.0, 46.499]], "sites_fractional": [["Ga", 0.0021, 0.5109, 0.6042], ["Ga", 0.1716, 0.8422, 0.6032], ["Ga", 0.0017, 0.0052, 0.6021], ["Ga", 0.1763, 0.3365, 0.603], ["Ga", 0.3365, 0.6699, 0.606], ["Ga", 0.3387, 0.172, 0.6004], ["Ga", 0.5058, 0.5079, 0.605], ["Ga", 0.6686, 0.8357, 0.6033], ["Ga", 0.5005, 0.0013, 0.6029], ["Ga", 0.6688, 0.3417, 0.6047], ["Ga", 0.8412, 0.6777, 0.6021], ["Ga", 0.8382, 0.1678, 0.5985], ["N", 0.1712, 0.6731, 0.5905], ["N", 0.3382, 0.0041, 0.5881], ["N", 0.1713, 0.1712, 0.5884], ["N", 0.3394, 0.5074, 0.5898], ["N", 0.5009, 0.8357, 0.59], ["N", 0.505, 0.3416, 0.5893], ["N", 0.6714, 0.6712, 0.5893], ["N", 0.8309, 0.0005, 0.5876], ["N", 0.6701, 0.1715, 0.5911], ["N", 0.8368, 0.5064, 0.5898], ["N", 0.0079, 0.8427, 0.5884], ["N", 0.005, 0.3403, 0.5916], ["Ga", 0.1684, 0.6682, 0.5483], ["Ga", 0.3334, 0.9999, 0.5469], ["Ga", 0.1672, 0.1672, 0.5471], ["Ga", 0.3354, 0.5021, 0.5481], ["Ga", 0.4996, 0.8328, 0.5481], ["Ga", 0.501, 0.3356, 0.5477], ["Ga", 0.6667, 0.6666, 0.5477], ["Ga", 0.8323, 0.9984, 0.5464], ["Ga", 0.6656, 0.1672, 0.5477], ["Ga", 0.8337, 0.501, 0.5479], ["Ga", 0.0014, 0.8345, 0.5471], ["Ga", 0.0022, 0.3358, 0.5476], ["N", 0.0, 0.5, 0.5338], ["N", 0.1667, 0.8333, 0.5338], ["N", 0.0, 0.0, 0.5338], ["N", 0.1667, 0.3333, 0.5338], ["N", 0.3333, 0.6667, 0.5338], ["N", 0.3333, 0.1667, 0.5338], ["N", 0.5, 0.5, 0.5338], ["N", 0.6667, 0.8333, 0.5338], ["N", 0.5, 0.0, 0.5338], ["N", 0.6667, 0.3333, 0.5338], ["N", 0.8333, 0.6667, 0.5338], ["N", 0.8333, 0.1667, 0.5338], ["Ga", 0.0, 0.5, 0.4917], ["Ga", 0.1667, 0.8333, 0.4917], ["Ga", 0.0, 0.0, 0.4917], ["Ga", 0.1667, 0.3333, 0.4917], ["Ga", 0.3333, 0.6667, 0.4917], ["Ga", 0.3333, 0.1667, 0.4917], ["Ga", 0.5, 0.5, 0.4917], ["Ga", 0.6667, 0.8333, 0.4917], ["Ga", 0.5, 0.0, 0.4917], ["Ga", 0.6667, 0.3333, 0.4917], ["Ga", 0.8333, 0.6667, 0.4917], ["Ga", 0.8333, 0.1667, 0.4917], ["N", 0.1667, 0.6667, 0.4779], ["N", 0.3333, 1.0, 0.4779], ["N", 0.1667, 0.1667, 0.4779], ["N", 0.3333, 0.5, 0.4779], ["N", 0.5, 0.8333, 0.4779], ["N", 0.5, 0.3333, 0.4779], ["N", 0.6667, 0.6667, 0.4779], ["N", 0.8333, 1.0, 0.4779], ["N", 0.6667, 0.1667, 0.4779], ["N", 0.8333, 0.5, 0.4779], ["N", 0.0, 0.8333, 0.4779], ["N", 1.0, 0.3333, 0.4779], ["Ga", 0.1667, 0.6667, 0.4358], ["Ga", 0.3333, 1.0, 0.4358], ["Ga", 0.1667, 0.1667, 0.4358], ["Ga", 0.3333, 0.5, 0.4358], ["Ga", 0.5, 0.8333, 0.4358], ["Ga", 0.5, 0.3333, 0.4358], ["Ga", 0.6667, 0.6667, 0.4358], ["Ga", 0.8333, 1.0, 0.4358], ["Ga", 0.6667, 0.1667, 0.4358], ["Ga", 0.8333, 0.5, 0.4358], ["Ga", 0.0, 0.8333, 0.4358], ["Ga", 1.0, 0.3333, 0.4358], ["N", 0.0, 0.5, 0.4221], ["N", 0.1667, 0.8333, 0.4221], ["N", 0.0, 0.0, 0.4221], ["N", 0.1667, 0.3333, 0.4221], ["N", 0.3333, 0.6667, 0.4221], ["N", 0.3333, 0.1667, 0.4221], ["N", 0.5, 0.5, 0.4221], ["N", 0.6667, 0.8333, 0.4221], ["N", 0.5, 0.0, 0.4221], ["N", 0.6667, 0.3333, 0.4221], ["N", 0.8333, 0.6667, 0.4221], ["N", 0.8333, 0.1667, 0.4221], ["Ga", 0.0, 0.5, 0.38], ["Ga", 0.1667, 0.8333, 0.38], ["Ga", 0.0, 0.0, 0.38], ["Ga", 0.1667, 0.3333, 0.38], ["Ga", 0.3333, 0.6667, 0.38], ["Ga", 0.3333, 0.1667, 0.38], ["Ga", 0.5, 0.5, 0.38], ["Ga", 0.6667, 0.8333, 0.38], ["Ga", 0.5, 0.0, 0.38], ["Ga", 0.6667, 0.3333, 0.38], ["Ga", 0.8333, 0.6667, 0.38], ["Ga", 0.8333, 0.1667, 0.38], ["N", 0.1667, 0.6667, 0.3662], ["N", 0.3333, 1.0, 0.3662], ["N", 0.1667, 0.1667, 0.3662], ["N", 0.3333, 0.5, 0.3662], ["N", 0.5, 0.8333, 0.3662], ["N", 0.5, 0.3333, 0.3662], ["N", 0.6667, 0.6667, 0.3662], ["N", 0.8333, 1.0, 0.3662], ["N", 0.6667, 0.1667, 0.3662], ["N", 0.8333, 0.5, 0.3662], ["N", 0.0, 0.8333, 0.3662], ["N", 1.0, 0.3333, 0.3662], ["H", 0.3333, 1.0, 0.3443], ["H", 0.1667, 0.1667, 0.3443], ["H", 0.3333, 0.5, 0.3443], ["H", 0.5, 0.8333, 0.3443], ["H", 0.6667, 0.6667, 0.3443], ["H", 0.6667, 0.1667, 0.3443], ["H", 0.8333, 0.5, 0.3443], ["H", 0.0, 0.8333, 0.3443], ["H", 1.0, 0.3333, 0.3443], ["Ga", 0.9969, 0.497, 0.0065], ["Ga", 0.1645, 0.8328, 0.0012], ["Ga", 0.9933, 0.9898, 0.0006], ["Ga", 0.1621, 0.3262, 0.9993], ["Ga", 0.3313, 0.6624, 0.9992], ["Ga", 0.3281, 0.1584, 0.0035], ["Ga", 0.5055, 0.4967, 0.995], ["Ga", 0.6588, 0.8231, 0.9994], ["Ga", 0.4938, 0.9947, 0.9986], ["Ga", 0.6599, 0.3329, 0.9989], ["Ga", 0.8291, 0.659, 0.9987], ["Ga", 0.8223, 0.1557, 0.0011], ["N", 0.165, 0.6634, 0.0136], ["N", 0.3331, 0.9955, 0.0156], ["N", 0.1599, 0.1591, 0.0142], ["N", 0.3307, 0.4936, 0.0126], ["N", 0.4963, 0.8314, 0.0138], ["N", 0.4934, 0.3288, 0.0138], ["N", 0.6646, 0.6596, 0.0134], ["N", 0.8269, 0.9921, 0.0136], ["N", 0.6606, 0.1641, 0.0136], ["N", 0.8292, 0.4932, 0.0141], ["N", 0.9957, 0.8268, 0.0154], ["N", 0.9938, 0.3263, 0.0128], ["Ga", 0.1687, 0.6683, 0.0562], ["Ga", 0.3343, 0.9996, 0.0566], ["Ga", 0.1655, 0.1654, 0.0559], ["Ga", 0.3343, 0.4993, 0.0545], ["Ga", 0.5, 0.8339, 0.0553], ["Ga", 0.4995, 0.3344, 0.0555], ["Ga", 0.6659, 0.6651, 0.055], ["Ga", 0.8321, 0.9977, 0.0556], ["Ga", 0.6647, 0.1661, 0.0553], ["Ga", 0.831, 0.4997, 0.0563], ["Ga", 0.9992, 0.8326, 0.0561], ["Ga", 0.9996, 0.331, 0.0562], ["N", 0.0, 0.5, 0.0696], ["N", 0.1667, 0.8333, 0.0696], ["N", 0.0, 0.0, 0.0696], ["N", 0.1667, 0.3333, 0.0696], ["N", 0.3333, 0.6667, 0.0696], ["N", 0.3333, 0.1667, 0.0696], ["N", 0.5, 0.5, 0.0696], ["N", 0.6667, 0.8333, 0.0696], ["N", 0.5, 0.0, 0.0696], ["N", 0.6667, 0.3333, 0.0696], ["N", 0.8333, 0.6667, 0.0696], ["N", 0.8333, 0.1667, 0.0696], ["Ga", 0.0, 0.5, 0.1117], ["Ga", 0.1667, 0.8333, 0.1117], ["Ga", 0.0, 0.0, 0.1117], ["Ga", 0.1667, 0.3333, 0.1117], ["Ga", 0.3333, 0.6667, 0.1117], ["Ga", 0.3333, 0.1667, 0.1117], ["Ga", 0.5, 0.5, 0.1117], ["Ga", 0.6667, 0.8333, 0.1117], ["Ga", 0.5, 0.0, 0.1117], ["Ga", 0.6667, 0.3333, 0.1117], ["Ga", 0.8333, 0.6667, 0.1117], ["Ga", 0.8333, 0.1667, 0.1117], ["N", 0.1667, 0.6667, 0.1255], ["N", 0.3333, 1.0, 0.1255], ["N", 0.1667, 0.1667, 0.1255], ["N", 0.3333, 0.5, 0.1255], ["N", 0.5, 0.8333, 0.1255], ["N", 0.5, 0.3333, 0.1255], ["N", 0.6667, 0.6667, 0.1255], ["N", 0.8333, 1.0, 0.1255], ["N", 0.6667, 0.1667, 0.1255], ["N", 0.8333, 0.5, 0.1255], ["N", 0.0, 0.8333, 0.1255], ["N", 1.0, 0.3333, 0.1255], ["Ga", 0.1667, 0.6667, 0.1676], ["Ga", 0.3333, 1.0, 0.1676], ["Ga", 0.1667, 0.1667, 0.1676], ["Ga", 0.3333, 0.5, 0.1676], ["Ga", 0.5, 0.8333, 0.1676], ["Ga", 0.5, 0.3333, 0.1676], ["Ga", 0.6667, 0.6667, 0.1676], ["Ga", 0.8333, 1.0, 0.1676], ["Ga", 0.6667, 0.1667, 0.1676], ["Ga", 0.8333, 0.5, 0.1676], ["Ga", 0.0, 0.8333, 0.1676], ["Ga", 1.0, 0.3333, 0.1676], ["N", 0.0, 0.5, 0.1813], ["N", 0.1667, 0.8333, 0.1813], ["N", 0.0, 0.0, 0.1813], ["N", 0.1667, 0.3333, 0.1813], ["N", 0.3333, 0.6667, 0.1813], ["N", 0.3333, 0.1667, 0.1813], ["N", 0.5, 0.5, 0.1813], ["N", 0.6667, 0.8333, 0.1813], ["N", 0.5, 0.0, 0.1813], ["N", 0.6667, 0.3333, 0.1813], ["N", 0.8333, 0.6667, 0.1813], ["N", 0.8333, 0.1667, 0.1813], ["Ga", 0.0, 0.5, 0.2234], ["Ga", 0.1667, 0.8333, 0.2234], ["Ga", 0.0, 0.0, 0.2234], ["Ga", 0.1667, 0.3333, 0.2234], ["Ga", 0.3333, 0.6667, 0.2234], ["Ga", 0.3333, 0.1667, 0.2234], ["Ga", 0.5, 0.5, 0.2234], ["Ga", 0.6667, 0.8333, 0.2234], ["Ga", 0.5, 0.0, 0.2234], ["Ga", 0.6667, 0.3333, 0.2234], ["Ga", 0.8333, 0.6667, 0.2234], ["Ga", 0.8333, 0.1667, 0.2234], ["N", 0.1667, 0.6667, 0.2372], ["N", 0.3333, 1.0, 0.2372], ["N", 0.1667, 0.1667, 0.2372], ["N", 0.3333, 0.5, 0.2372], ["N", 0.5, 0.8333, 0.2372], ["N", 0.5, 0.3333, 0.2372], ["N", 0.6667, 0.6667, 0.2372], ["N", 0.8333, 1.0, 0.2372], ["N", 0.6667, 0.1667, 0.2372], ["N", 0.8333, 0.5, 0.2372], ["N", 0.0, 0.8333, 0.2372], ["N", 1.0, 0.3333, 0.2372], ["H", 0.3333, 1.0, 0.2591], ["H", 0.1667, 0.1667, 0.2591], ["H", 0.3333, 0.5, 0.2591], ["H", 0.5, 0.8333, 0.2591], ["H", 0.6667, 0.6667, 0.2591], ["H", 0.6667, 0.1667, 0.2591], ["H", 0.8333, 0.5, 0.2591], ["H", 0.0, 0.8333, 0.2591], ["H", 1.0, 0.3333, 0.2591], ["O", 0.7202, 0.0288, 0.6946], ["N", 0.179, 0.8773, 0.9622], ["O", 0.2368, 0.0709, 0.7352], ["N", 0.9532, 0.2646, 0.6799], ["Zr", 0.0054, 0.8927, 0.8341], ["O", 0.4059, 0.2844, 0.8402], ["Zr", 0.3973, 0.6054, 0.8226], ["Si", 0.3368, 0.0164, 0.6541], ["O", 0.2014, 0.8357, 0.7584], ["O", 0.6213, 0.9687, 0.8129], ["O", 0.8098, 0.9445, 0.9044], ["O", 0.5254, 0.3561, 0.6884], ["O", 0.9033, 0.6822, 0.9626], ["O", 0.3441, 0.431, 0.8027], ["Zr", 0.9935, 0.0921, 0.6781], ["O", 0.9631, 0.5579, 0.8693], ["Zr", 0.1186, 0.4499, 0.6661], ["Zr", 0.5653, 0.2709, 0.8255], ["O", 0.5232, 0.5194, 0.6447], ["O", 0.3977, 0.8475, 0.7008], ["O", 0.2997, 0.3574, 0.9], ["O", 0.4617, 0.8919, 0.7592], ["O", 0.5389, 0.1322, 0.739], ["Si", 0.6526, 0.3983, 0.9394], ["Zr", 0.2899, 0.2867, 0.9387], ["O", 0.6557, 0.3816, 0.8648], ["O", 0.0088, 0.2952, 0.9039], ["Zr", 0.6287, 0.0877, 0.7701], ["Si", 0.0499, 0.7715, 0.742], ["Zr", 0.7254, 0.8555, 0.8039], ["O", 0.3529, 0.0474, 0.6869], ["O", 0.0798, 0.7814, 0.7077], ["O", 0.2105, 0.3604, 0.6418], ["Zr", 0.3558, 0.3397, 0.6717], ["O", 0.354, 0.1615, 0.6396], ["O", 0.3391, 0.1559, 0.9628], ["Zr", 0.7013, 0.6863, 0.6679], ["O", 0.3375, 0.6706, 0.9601], ["O", 0.9776, 0.0527, 0.6371], ["Si", 0.4078, 0.7315, 0.7683], ["Zr", 0.1608, 0.385, 0.8738], ["O", 0.2947, 0.0263, 0.9142], ["N", 0.7159, 0.1565, 0.9113], ["O", 0.7488, 0.9677, 0.7635], ["O", 0.6149, 0.7662, 0.9623], ["O", 0.9842, 0.8726, 0.7498], ["O", 0.3866, 0.9156, 0.8385], ["O", 0.9668, 0.4783, 0.8151], ["Si", 0.1369, 0.9856, 0.9013], ["O", 0.1297, 0.2768, 0.9607], ["O", 0.5079, 0.336, 0.9207], ["O", 0.5963, 0.7419, 0.6972], ["O", 0.4251, 0.4937, 0.956], ["Zr", 0.9726, 0.2176, 0.7603], ["O", 0.1326, 0.5602, 0.7012], ["Si", 0.0139, 0.8346, 0.9503], ["O", 0.3896, 0.515, 0.8607], ["Zr", 0.2768, 0.8961, 0.8035], ["Zr", 0.6486, 0.7856, 0.8836], ["N", 0.0127, 0.8252, 0.9139], ["O", 0.0193, 0.5426, 0.6444], ["O", 0.1965, 0.0232, 0.8102], ["Zr", 0.7816, 0.3001, 0.8819], ["O", 0.3419, 0.6328, 0.7408], ["O", 0.814, 0.2111, 0.7355], ["O", 0.1405, 0.237, 0.8502], ["Zr", 0.4917, 0.8219, 0.6703], ["O", 0.5283, 0.7064, 0.7824], ["O", 0.6304, 0.1533, 0.8499], ["O", 0.7153, 0.2774, 0.6917], ["O", 0.7824, 0.4564, 0.9166], ["N", 0.484, 0.0134, 0.9567], ["N", 0.9731, 0.0793, 0.7258], ["O", 0.491, 0.6925, 0.9126], ["O", 0.6936, 0.4279, 0.801], ["O", 0.1117, 0.1078, 0.9164], ["O", 0.8754, 0.7285, 0.6403], ["O", 0.8642, 0.8666, 0.6883], ["O", 0.918, 0.2884, 0.8509], ["Si", 0.0871, 0.0435, 0.7443], ["O", 0.6478, 0.4761, 0.9686], ["Si", 0.554, 0.9843, 0.8433], ["O", 0.0602, 0.3016, 0.8023], ["O", 0.1063, 0.1405, 0.7726], ["Si", 0.3289, 0.0077, 0.9478], ["Si", 0.9342, 0.3135, 0.8168], ["O", 0.1909, 0.1697, 0.6832], ["Zr", 0.8645, 0.6484, 0.8922], ["N", 0.0757, 0.7383, 0.8224], ["Si", 0.2213, 0.5118, 0.722], ["Zr", 0.9868, 0.6815, 0.6711], ["Zr", 0.2144, 0.2324, 0.8125], ["Si", 0.0641, 0.5984, 0.8406], ["O", 0.8347, 0.745, 0.8018], ["O", 0.4863, 0.108, 0.7966], ["O", 0.2857, 0.4566, 0.696], ["O", 0.3052, 0.7012, 0.796], ["Zr", 0.9197, 0.1127, 0.9261], ["O", 0.1357, 0.9872, 0.8672], ["O", 0.189, 0.5632, 0.8478], ["O", 0.3344, 0.6698, 0.646], ["O", 0.1876, 0.8771, 0.6432], ["O", 0.7802, 0.1113, 0.9616], ["O", 0.4635, 0.9827, 0.6428], ["Zr", 0.3586, 0.9817, 0.7263], ["Si", 0.468, 0.6614, 0.9465], ["Zr", 0.8752, 0.5945, 0.7945], ["O", 0.8542, 0.7687, 0.8625], ["O", 0.9089, 0.9955, 0.8207], ["Zr", 0.4903, 0.416, 0.8787], ["O", 0.117, 0.3891, 0.743], ["N", 0.7909, 0.5605, 0.6842], ["Zr", 0.7634, 0.9092, 0.7217], ["O", 0.655, 0.8221, 0.6424], ["O", 0.8157, 0.2326, 0.7922], ["O", 0.5813, 0.91, 0.8697], ["O", 0.678, 0.3554, 0.6428], ["O", 0.604, 0.7287, 0.837], ["Si", 0.6516, 0.1257, 0.9445], ["O", 0.9409, 0.6189, 0.7545], ["Si", 0.8037, 0.2047, 0.7002], ["O", 0.9684, 0.952, 0.9614], ["O", 0.6536, 0.5966, 0.8934], ["O", 0.6739, 0.2789, 0.9581], ["Si", 0.678, 0.387, 0.6768]]}, "definitions": "The barrier for holes is the channel's valence edge less the insulator's, and that for electrons is the insulator's conduction edge less the channel's. By our own rule, the glass's valence edge passes over one filled level for every 20 anions, which in oxides usually puts it 0.2 to 0.7 eV under the highest, and with nitrogen can put it further. Its conduction edge passes over up to as many empty levels that are spread over fewer than ten atoms.", "run_times": ["r²SCAN and HSE06 on the channel's crystal (4 atoms): 11 s on 16 vCPUs (Intel Xeon).", "melt, quench and vibrations of the glass with PET-MAD, 6 runs (102 atoms): 2,587 to 2,703 s each on 4 vCPUs (AMD EPYC).", "r²SCAN relaxation of the glass in the DFT code, 6 runs (102 atoms): 166 to 780 s each on 16 vCPUs (AMD EPYC, Intel Xeon).", "levels of the glass in the DFT code, once with HSE06 and twice with dielectric-dependent PBE0, 6 runs (102 atoms): 200 to 334 s each on 16 vCPUs (AMD EPYC, Intel Xeon).", "melt and quench of the insulator on the channel with PET-MAD, 10 runs (293 atoms): 1,430 to 2,795 s each on 16 vCPUs (AMD EPYC, Intel Xeon).", "r²SCAN relaxation of the stack in the DFT code, 10 runs (383 atoms): 269 to 546 s each on 16 vCPUs (AMD EPYC, Intel Xeon)."]}